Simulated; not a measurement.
{"formula": "CaSb4Te7", "space_group": "P-3m1", "property": "band gap under pressure", "method": {"name": "r²SCAN+rVV10, from cells of slightly less and more volume with the shape and atoms relaxed, at 0 K", "program": "dft", "known_error": "In our tests of r²SCAN on nine mostly stiff crystals without moments, the gap's dE/d ln V was on average 1.0 eV from the measured one and its dE/dP 7 meV per GPa, though a soft crystal's error per GPa can be many times that."}, "notes": ["Its molecules, chains or layers are only weakly bound to one another, so the modulus, and any slope per GPa, is rough.", "The remaining notes are on the crystal's structure and ground state.", "Without spin–orbit coupling, a narrow gap in r²SCAN+rVV10 of a compound of Sb, Te, Hg or Tl can be too wide as well as too narrow.", "With spin–orbit coupling a gap in r²SCAN+rVV10 is usually too narrow, so it needn't be nearer the real one than the gap without."], "caution": "Some of these results are doubtful; see the notes after them.", "values": {"gap_slope_with_pressure_meV_per_GPa": -104, "gap_slope_with_log_volume_eV": 3.13, "least_direct_gap_slope_with_log_volume_eV": 3.13, "hydrostatic_bulk_modulus_GPa": 30.1}, "structure": {"cell": {"a": 4.317, "c": 24.433}, "sites": [["Ca", "1a", 0, 0, 0], ["Sb", "2d", "1/3", "2/3", 0.1604], ["Sb", "2d", "1/3", "2/3", 0.4197], ["Te", "1b", 0, 0, 0.5], ["Te", "2c", 0, 0, 0.2282], ["Te", "2d", "1/3", "2/3", 0.6491], ["Te", "2d", "1/3", "2/3", 0.9218]], "relaxed_in": "r²SCAN+rVV10", "starting_structure": "a calculated one, made by putting other elements into a structure from the Materials Project or the Crystallography Open Database and relaxing it with the learned potential PET-OMat"}, "ground_state": {"method": "r²SCAN+rVV10", "program": "dft", "energy_above_hull_meV_per_atom": 21, "band_gap_eV": 0.45, "band_gap_with_spin_orbit_eV": 0.0, "magnetic_order": "none"}, "notes_on_the_results": {"notes": ["With 2% less and more volume (steps of 0.02 in ln V), and the shape and atoms relaxed, the pressure changes by +0.67 and −0.53 GPa, which is a bulk modulus of 30.1 GPa. Each 1% of volume changes a by 0.19% and c by 0.62%.", "The r²SCAN+rVV10 gap changes by −61 meV when squeezed and by +64 meV when stretched, so dE/d ln V is 3.13 eV and dE/dP is −104.2 meV per GPa.", "The gap stays direct, so the least direct gap has nearly the same slope.", "Spin–orbit coupling closes the gap in r²SCAN+rVV10, so these values, which leave it out, may be far off."]}, "run_times": {"this_property": ["r²SCAN+rVV10 relaxation in a fixed cell, 7 runs (12 atoms, 144 k-points): from 11 s (4 steps) to 19 s (5 steps) on 16 vCPUs (AMD EPYC), summing to 1.7 min.", "r²SCAN+rVV10 single point with band energies, 3 runs (12 atoms, 98 k-points, bands at 26 k-points): 10 s each on 16 vCPUs (AMD EPYC), summing to 30 s.", "Together these used 36 vCPU-minutes."]}}